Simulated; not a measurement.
{"property": "binding of a point defect to a dislocation", "host": "BP", "host_structure": "zinc-blende", "dislocation": "30° Shockley partial", "burgers_vector": "1/6⟨112⟩, 1.85 Å long", "line": "⟨110⟩", "glide_plane": "{111}", "core": "B core", "form": "glide set, with its core atoms paired along the line", "defect": "B vacancy", "series": ["Substitutes for B, and its vacancy, at the 30° Shockley partial (B core) in BP, by defect", "B vacancy at the dislocations of BP, by dislocation"], "definition": "The defect's energy in the perfect crystal less that at its best place found at the core, each over the same cell without it, so that a positive value means attraction. The defect is defined by the atoms added and removed, and may take any shape. The main value has the Fermi level at the middle of each method's own gap, and on each side the charge that HSE06 makes stable there, among those found. The cores' own bands keep their filling.", "cell": "A periodic cell of 576 atoms, 12.8 Å long along the line, has two straight dislocations of opposite sign, joined by a ribbon of intrinsic stacking fault. Each lies 15 Å from the nearest other, and the cell was strained to cancel its mean stress, except along the line. The two cores are chemically unlike, and can carry opposite charges, which shifts each one's electrostatic potential. One dislocation takes the defect.", "method": "Plane-wave PAW DFT in our DFT code, at 0 K, with no vibrations or spin–orbit coupling. Every run has a cutoff of 330 eV (the middle of its fade, and below the program's default for many elements) and Gaussian smearing of 0.01 eV. r²SCAN relaxed the structures, at its own lattice. The values in HSE06 and a dielectric-dependent r²SCAN hybrid (11.4% exact exchange, which is 1/ε∞ in r²SCAN) are single points on those. Each supercell's energy follows our DFT code's search for lower electronic states, magnetic ones included. The reference is a perfect supercell of 576 atoms with the same length along the line. Forces are under 0.02 eV/Å, at the k-point (¼, ¼, ¼). Charged cells have Kumagai and Oba's correction, with r²SCAN's static permittivity (a mean of 8.8), and the two cells are aligned by the potential at the atoms farthest from the cores. A charge counts only where our own test finds its carriers bound to the defect, and not spread through the cell or along a core. A carrier that only a hybrid's own relaxation would trap is missed.", "search": "At the core the learned potential PET-MAD made 62 relaxations, from unlike sites and from random leaps. At each charge of the main search another learned potential relaxed 42 starts. In 152 more in all, a neighbour had filled the vacancy. DFT relaxed 27 structures: the lowest of those and some sites picked for their strain or bonding, and at other charges its own lowest. The perfect crystal was searched likewise, with 6 in DFT.", "known_errors": "This kind of calculation missed its small check against measurements. In Si, r²SCAN binds neutral O 44% and neutral B 90% more strongly than measured, and neutral Au 53% more weakly, though measurements average over sites. A weaker check of sites, mostly against images of nitride alloys, passed with 9 of 10: in eight cases in GaN, AlN and diamond (four from one experiment) r²SCAN puts the solute on the observed side of the core, as its size alone would, and in GaN it picks the dislocation that gathers more Al, but not the one that gathers more Mg. Binding energies in other hosts, and the charge levels, are unchecked. In 15 repeats, a cell with 1.8 times the atoms changed r²SCAN's binding by 0.025 eV (3%) on average, and by up to 0.08 eV (20%) for a charged dopant in GaAs. In 5, a longer line changed it by 0.016 eV (1%) on average. In 29 random cases, two searches from different seeds, one twice as wide and neither with exchanges of atoms, gave main values within 0.05 eV in 25. For a vacancy and an interstitial in SiC they differed by 0.6 and 0.7 eV (19 and 66%). In 6 cases the energy at some charge differed by over 0.1 eV, so the other charges and the levels are less sure. On 67 bindings in 14 semiconductors, r²SCAN in VASP differed by 0.024 eV (2%) on average, and at most by 0.18 eV (43%), for Cu in InP. That leaves out five in which VASP ended in another spin state, and those in which it gave no value. In 58 tests of r²SCAN, PBEsol and RPBE on small cells, these settings gave forces within 0.5% of those at 600 eV with the default cores.", "charge": {"at_the_core": 0, "in_the_perfect_crystal": 0}, "binding_energy_eV": {"r²SCAN": 1.78, "HSE06": 1.83, "dielectric-dependent r²SCAN hybrid": 1.82}, "agreement": "All find attraction. They span 0.05 eV, or 3% of their mean size.", "by_charge": {"+3": {"r²SCAN at the core": "3 P + 1 B at 1.79–2.51 Å from the defect's middle, 0.0 μB, but not stable while the clean core is neutral, so the core itself may hold these carriers", "r²SCAN in the perfect crystal": "not calculated"}, "+2": {"r²SCAN at the core": "3 P + 1 B at 1.75–2.53 Å from the defect's middle, 1.0 μB, but not stable while the clean core is neutral, so the core itself may hold these carriers", "r²SCAN in the perfect crystal": "4 P at 2.01–2.02 Å from the defect's middle, 1.0 μB, and metastable, as freeing carriers to a band gains 0.20 eV"}, "+1": {"r²SCAN at the core": "3 P + 1 B at 1.70–2.27 Å from the defect's middle, 0.0 μB", "r²SCAN in the perfect crystal": "4 P at 1.97 Å from the defect's middle, 0.0 μB, and metastable, as freeing carriers to a band gains 0.06 eV"}, "0": {"r²SCAN at the core": "3 P + 1 B at 1.65–2.18 Å from the defect's middle, 1.0 μB", "r²SCAN in the perfect crystal": "4 P at 2.00 Å from the defect's middle, 3.0 μB", "binding_eV": {"r²SCAN": 1.78, "HSE06": 1.83}}, "−1": {"r²SCAN at the core": "3 P + 1 B at 1.56–2.11 Å from the defect's middle, 0.0 μB", "r²SCAN in the perfect crystal": "4 P at 1.95 Å from the defect's middle, 2.0 μB", "binding_eV": {"r²SCAN": 1.39, "HSE06": 1.46}}, "−2": {"r²SCAN at the core": "changes the other dislocation's bonds, probably by passing carriers to it", "r²SCAN in the perfect crystal": "4 P at 1.92–1.93 Å from the defect's middle, 1.0 μB"}, "−3": {"r²SCAN at the core": "changes the other dislocation's bonds, probably by passing carriers to it", "r²SCAN in the perfect crystal": "4 P at 1.91–1.92 Å from the defect's middle, 0.0 μB, and metastable, as freeing carriers to a band gains 0.35 eV"}}, "charge_levels": {"about": "Transitions between the charges that count, in eV above the perfect crystal's valence edge, so with no shallow, hydrogen-like ones. HSE06 has only the charges that r²SCAN makes stable, or nearly so, in or near its gap, at the core or in the crystal. The core's are given only within the window in which the clean core stays neutral, as judged by the clean array's bands and by opening a bond to trap two carriers.", "r²SCAN": {"crystal's_gap": 1.42, "in_the_perfect_crystal": {"0/−1": 0.76, "−1/−2": 1.29}, "window": [0.15, 1.15], "at_the_core": {"+1/0": 0.41}, "binding_eV_with_the_Fermi_level_at_the_window's_ends": [2.04, 1.4]}, "HSE06": {"crystal's_gap": 1.96, "in_the_perfect_crystal": {"0/−1": 1.1, "−1/−2": 1.61}, "window": [0.16, 1.69], "at_the_core": {"+1/0": 0.66, "0/−1": 1.47}, "binding_eV_with_the_Fermi_level_at_the_window's_ends": [2.33, 1.37]}}, "structures_in_r²SCAN": {"about": "Of the main states. Atoms are given in Å from the middle of the defect, with z along the line, and at the core y normal to {111}. The crystal's nearest neighbours are 1.96 Å apart.", "clean_core": {"period_ang": 6.42, "in_6.42_ang_of_line": {"rings_of_3_4_5_or_7_atoms": {"5": 3}, "atoms_without_their_four_usual_neighbours": {"B bonded to 1 B and 3 P": 2}}, "shortest_and_longest_bonds_ang": {"B–P": [1.9, 2.07], "B–B": [1.89, 1.89]}, "least_and_greatest_bond_angle_deg": [88, 128]}, "at_the_core": {"ang_from_the_core's_middle": 0.6, "side": "the extra half-plane's (compressed)", "nearest_atoms": "3 P + 1 B at 1.65–2.18 Å from the defect's middle", "moment_added_to_the_cell_muB": 1.0, "atoms": ["P 1.47 -0.75 0.05", "P -0.05 1.82 0.74", "P -1.61 -0.74 1.09", "B 0.11 -0.05 -2.18", "B -2.59 -0.16 -0.56", "B -0.93 2.49 -0.84", "P -1.63 -0.82 -2.13", "B 2.69 -0.19 -1.34", "B 2.39 -0.14 1.88", "P 0.02 1.84 -2.45", "B 1.39 -2.76 -0.03", "B 1.78 2.47 0.54", "P -2.73 1.79 -0.73", "B -1.48 -2.73 1.28", "P 2.72 1.80 -1.11", "P -0.51 -3.41 -0.25", "P 1.68 -0.85 -2.93"]}, "in_the_perfect_crystal": {"nearest_atoms": "4 P at 2.00 Å from the defect's middle", "ang_off_its_site": 0.0, "host_atoms_that_moved_over_0.3_bonds": 0, "moment_added_to_the_cell_muB": 3.0, "relaxation_volume_from_the_cell's_pressure_ang3": 0.0, "atoms": ["P 0.94 -0.67 1.63", "P 0.94 -0.67 -1.63", "P 0.00 2.00 0.00", "P -1.88 -0.67 0.00", "B 0.00 0.00 3.20", "B 0.00 0.00 -3.20", "B 1.85 2.61 0.00", "B 2.78 0.00 -1.60", "B -0.93 2.61 -1.60", "B -2.77 0.00 1.60", "B 2.78 0.00 1.60", "B -0.93 2.61 1.60", "B 0.92 -2.62 1.60", "B -2.77 0.00 -1.60", "B -1.85 -2.62 0.00", "B 0.92 -2.62 -1.60"]}}, "run_times": ["r²SCAN relaxation of the host alone in the dipole's cell, with a search for lower electronic states, in our DFT code (576 atoms): 23 s on one H100.", "a search of a defect's sites and shapes, with the learned potential PET-MAD, 2 runs (576 atoms): 253 to 378 s each on 16 vCPUs (AMD EPYC 9755).", "r²SCAN relaxation of the defect in the dipole's cell, with a search for lower electronic states, in our DFT code, 27 runs (575 atoms): 26 to 107 s each on one H100.", "relaxations with a learned potential, and not DFT, 27 runs (575 atoms): 2 to 13 s each on one shared H100.", "HSE06 single point of the defect in the dipole's cell, with a search for lower electronic states, in our DFT code, 5 runs (575 atoms): 32 to 42 s each on one H100.", "HSE06 single point of the host alone in the dipole's cell, with a search for lower electronic states, in our DFT code (576 atoms): 33 s on one H100.", "r²SCAN relaxation of carriers that the clean core traps, in the dipole's cell, with a search for lower electronic states, in our DFT code, 2 runs (576 atoms): 23 to 29 s each on one H100.", "dielectric-dependent r²SCAN hybrid single point of the defect in the dipole's cell, with a search for lower electronic states, in our DFT code (575 atoms): 51 s on one H100.", "dielectric-dependent r²SCAN hybrid single point of the host alone in the dipole's cell, with a search for lower electronic states, in our DFT code (576 atoms): 44 s on one H100.", "r²SCAN relaxation of the host alone in the perfect supercell, with a search for lower electronic states, in our DFT code (576 atoms): 20 s on one H100.", "r²SCAN relaxation of the defect in the perfect supercell, with a search for lower electronic states, in our DFT code, 6 runs (575 atoms): 21 to 120 s each on one H100.", "HSE06 single point of the defect in the perfect supercell, with a search for lower electronic states, in our DFT code, 6 runs (575 atoms): 36 to 250 s each on one H100.", "HSE06 single point of the host alone in the perfect supercell, with a search for lower electronic states, in our DFT code (576 atoms): 32 s on one H100.", "dielectric-dependent r²SCAN hybrid single point of the defect in the perfect supercell, with a search for lower electronic states, in our DFT code (575 atoms): 59 s on one H100.", "dielectric-dependent r²SCAN hybrid single point of the host alone in the perfect supercell, with a search for lower electronic states, in our DFT code (576 atoms): 41 s on one H100."]}